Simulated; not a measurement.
{"formula": "Ca8PdN4", "space_group": "F-43m", "property": "Bader charges", "method": {"name": "r²SCAN, with Bader's analysis of the density", "program": "our DFT code", "known_error": "In our tests on over 100 crystals, our DFT code's and VASP's mean charges of an element differed by 0.01 e in the median, and by about 0.3 e at most, in perchlorates, where our DFT code's match a calculation with all the electrons."}, "notes": ["A Bader charge is not an oxidation state: in a salt it's usually smaller, and in an alloy it also counts how the atoms share the space.", "Our own script averages the atoms' charges, and gives any maximum of the density on a bond between two like atoms of a non-metal or metalloid to those atoms."], "caution": "The crystal's structure or ground state is in some doubt; see the notes after the results.", "structure": {"cell": {"a": 10.533}, "sites": [["Ca", "16e", 0.1453, 0.1453, 0.1453], ["Ca", "16e", 0.6082, 0.6082, 0.6082], ["Pd", "4a", 0, 0, 0], ["N", "16e", 0.3761, 0.3761, 0.3761]], "relaxed_in": "r²SCAN", "starting_structure": "a calculated one from the Alexandria database"}, "values": {"mean_charges_e": {"Ca": 1.35, "Pd": -1.75, "N": -2.07}, "mean_basin_volumes_Å3": {"Ca": 16.0, "Pd": 50.1, "N": 23.6}, "electrons_outside_the_atoms_per_formula_unit": 0.77}, "ground_state": {"method": "r²SCAN", "program": "our DFT code", "energy_above_hull_meV_per_atom": 82, "magnetic_order": "none"}, "notes_on_the_results": {"notes": ["The density has maxima away from the nuclei, whose 0.77 electrons per formula unit belong to no atom.", "The basins leave out 7% of the cell, where the density is under 0.001 electrons per bohr³ or belongs to no atom.", "The remaining notes are on the crystal's structure and ground state.", "In r²SCAN, a gap as narrow as this crystal's is often half the real one, or less."]}, "run_times": {"this_property": ["Our DFT code, r²SCAN single point with Bader charges (13 atoms, 5×5×5 k-mesh): 15 s on 4 vCPUs (AMD EPYC)."]}}